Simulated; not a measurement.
{"formula": "BiPtTe", "space_group": "P3m1", "property": "electric field gradients and quadrupole couplings", "method": {"name": "r²SCAN+rVV10", "program": "dft", "known_error": "These runs use's own PAW data, which differ from the ground state's."}, "notes": ["Spin–orbit coupling is left out, which can move the gradients at and beside Bi, Pt and Te. In our tests it moved some heavy elements' by next to nothing, and Bi's in Bi₂Se₃ by over half.", "We haven't compared a gradient at Pt with measurement, so the known error doesn't cover it."], "caution": "Some of these results are doubtful; see the notes after them.", "structure": {"cell": {"a": 4.1, "c": 5.317}, "sites": [["Bi", "1a", 0, 0, 0], ["Pt", "1b", "1/3", "2/3", 0.2711], ["Te", "1c", "2/3", "1/3", 0.5129]], "relaxed_in": "r²SCAN+rVV10", "starting_structure": "a calculated one from the Alexandria database"}, "values": {"sites": {"Bi": {"Vzz_1e21_V_per_m2": 16.3, "asymmetry": 0.0, "Vzz_axis": "along c", "isotope": "209Bi", "quadrupole_coupling_size_MHz": 166, "highest_NQR_line_MHz": 27.7}, "Pt": {"Vzz_1e21_V_per_m2": 6.98, "asymmetry": 0.0}, "Te": {"Vzz_1e21_V_per_m2": 1.39, "asymmetry": 0.0}}}, "ground_state": {"method": "r²SCAN+rVV10", "program": "dft", "energy_above_hull_meV_per_atom": 12, "magnetic_order": "none"}, "notes_on_the_results": {"notes": ["The gradients are for atoms at rest. Vzz is the tensor's principal value of largest size. A coupling is the size of eQVzz/h, for the isotope's tabulated quadrupole moment Q (Stone, IAEA, INDC(NDS)-0833, 2021, and for Bi arXiv:2503.19488).", "By Löwdin's projections in the DFT code, Bi's p orbital along the axis of Vzz holds 0.97 electrons, and the two across it 1.03 each on average. These counts move charge from anions to cations, so they compare only between sites with like neighbours, and to about 0.03 electron. In our tests an imbalance of under 0.2 electron followed the gradient poorly.", "The gradient at Pt is what is left of large parts that cancel.", "At Pt and Te, a coarser mesh of k-points may change the gradient by up to a quarter, or by 0.04 × 10²¹ V/m² where it is small.", "The remaining notes are on the crystal's structure and ground state.", "The crystal lies 12 meV per atom above another structure of this formula, one from the Materials Project in space group P2_13."]}, "run_times": {"this_property": ["r²SCAN+rVV10 single point with electric field gradients (3 atoms, 13,122 k-points): 3.3 min on 4 vCPUs (Intel Xeon).", "r²SCAN+rVV10 single point with electric field gradients on a coarser k-mesh as a check (3 atoms, 6,174 k-points): 1.9 min on 4 vCPUs (Intel Xeon).", "r²SCAN+rVV10 single point (3 atoms, 3,328 k-points): 32 s on 4 vCPUs (AMD EPYC).", "Together these used 23 vCPU-minutes."]}}